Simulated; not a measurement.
{"formula": "Sr2NiPd4Ge3", "space_group": "P-4m2", "property": "band gap", "method": {"name": "HSE06, without phonons or spin–orbit coupling", "program": "dft", "known_error": "In our tests HSE06 closed several narrow gaps, of up to 0.3 eV, and an optical one of 0.75 eV. A zero can also be false where the real crystal has a lower symmetry."}, "notes": ["The remaining notes are on the crystal's structure and ground state.", "r²SCAN can give a metal moments that are too large, or that the real one lacks, and can choose the wrong order."], "caution": "The crystal's structure or ground state is in some doubt; see the notes after the results.", "structure": {"cell": {"a": 4.342, "c": 10.202}, "sites": [["Sr", "2g", 0, 0.5, 0.243], ["Ni", "1a", 0, 0, 0], ["Pd", "1c", 0.5, 0.5, 0.5], ["Pd", "1d", 0, 0, 0.5], ["Pd", "2g", 0, 0.5, 0.8735], ["Ge", "1b", 0.5, 0.5, 0], ["Ge", "2g", 0, 0.5, 0.6269]], "relaxed_in": "r²SCAN", "starting_structure": "a calculated one from the Alexandria database"}, "values": {"band_gap_eV": 0.0}, "ground_state": {"method": "r²SCAN", "program": "dft", "energy_above_hull_meV_per_atom": 77, "band_gap_eV": 0.0, "magnetic_order": "antiferromagnetic"}, "notes_on_the_results": {"notes": ["The remaining notes are on the crystal's structure and ground state.", "In its magnetic order, a distortion shifts atoms by up to 0.02 Å, which is averaged out in the structure that is given."]}, "run_times": {"this_property": ["HSE06 single point with band energies (20 atoms, 54 k-points, bands at 10 k-points, spin-polarised): 2.8 min on 32 vCPUs (AMD EPYC).", "HSE06 single point (20 atoms, 54 k-points, spin-polarised): 2.5 min on 16 vCPUs (AMD EPYC).", "Together these used 2.1 vCPU-hours."]}}